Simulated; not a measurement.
{"formula": "Na2ScInI6", "space_group": "R3", "property": "Bader charges", "method": {"name": "r²SCAN+rVV10, with Bader's analysis of the density", "program": "our DFT code", "known_error": "In our tests on over 100 crystals, our DFT code's and VASP's mean charges of an element differed by 0.01 e in the median, and by about 0.3 e at most, in perchlorates, where our DFT code's match a calculation with all the electrons."}, "notes": ["A Bader charge is not an oxidation state: in a salt it's usually smaller, and in an alloy it also counts how the atoms share the space.", "Our own script averages the atoms' charges, and gives any maximum of the density on a bond between two like atoms of a non-metal or metalloid to those atoms.", "The values leave out spin–orbit coupling.", "The remaining notes are on the crystal's structure and ground state.", "The gap of a halide in r²SCAN+rVV10 is typically 25 to 35% too narrow, by our tests."], "structure": {"cell": {"a": 7.81, "c": 21.651}, "sites": [["Na", "3a", 0, 0, 0], ["Na", "3a", 0, 0, 0.4845], ["Sc", "3a", 0, 0, 0.6699], ["In", "3a", 0, 0, 0.181], ["I", "9b", 0.0008, 0.3072, 0.7444], ["I", "9b", 0.023, 0.7146, 0.5885]], "relaxed_in": "r²SCAN+rVV10", "starting_structure": "a calculated one from the Alexandria database"}, "values": {"mean_charges_e": {"Na": 0.87, "Sc": 1.81, "In": 0.65, "I": -0.7}, "mean_basin_volumes_Å3": {"Na": 10.1, "Sc": 11.6, "In": 31.4, "I": 52.3}}, "ground_state": {"method": "r²SCAN+rVV10", "program": "our DFT code", "energy_above_hull_meV_per_atom": 51, "magnetic_order": "none"}, "run_times": {"this_property": ["Our DFT code, r²SCAN+rVV10 single point with Bader charges (10 atoms, 100 k-points): 80 s on 4 vCPUs (Intel Xeon)."]}}